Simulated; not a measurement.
{"material": "Hf0.25Zr0.75O2 with Gd on 6.25% of the cation sites and compensating vacancies on 1.56% of the O sites, stress-free", "wanted": "its permittivity, stiffness and piezoelectric constants", "series": ["Fluorite oxides with 2 Gd on cation sites and 1 anion vacancy, in a cell of 32 formula units, stress-free: the host changes", "Hf0.25Zr0.75O2 with 2 X on cation sites and 1 anion vacancy, in a cell of 32 formula units, stress-free: the element X changes", "Hf0.25Zr0.75O2 with 2n Gd on cation sites and n anion vacancies, in a cell of 32 formula units, stress-free: the number n changes"], "method": "Plane-wave PAW DFT in our DFT code, at 0 K, in a neutral periodic cell of 32 formula units, Zr23Hf7Gd2O63, with a smooth cutoff centred at 570 eV (510 in HSE06). Structures were searched with the learned potential PET-MAD, and relaxed on the forces of r²SCAN+rVV10. The cations are in one fixed quasi-random arrangement. Vacancies and guest anions are on the lowest sites that a search of each stress-free phase found. The search for the tetragonal phase leans against forms in which Hf and Zr lose their eighth bond, so such a form can lie lower. The cell's edges are relaxed and its angles held, but for the monoclinic one. The 4f shell of Gd is held in the core. Values in r²SCAN, PBEsol, LDA and HSE06 are each relaxed again in that functional, on its own lattice. Gaps are between the last filled and the first empty level on four k-points that include Γ, after a search for lower electronic states. Optical permittivities and Born charges are by perturbation theory, on k-points that our DFT code refines. The ions' harmonic response, the stiffness and the Berry phases are by finite differences on the k-point (¼, ¼, ¼), and in HSE06 on those four points.", "definitions": "Permittivities are relative and at fixed strain, stiffnesses are at fixed field, and piezoelectric constants are the proper ones. All are those of one domain, with no part from moving walls, hopping defects or a change of phase. Axes 1, 2 and 3 are x, y and z, which lie along or near each cell's a, b and c. In the polar phase a is the long axis, and c points along the polarisation as counted from the fluorite structure. The tetragonal phase has a cell like the fluorite's, and its fourfold axis is that of its largest shift, which is usually a. d33f is along c, with the plane across it clamped. A mean is a third of the trace. The effective polar frequency is that at which one vibration with all the Born charges' strength would give the ions' part of the permittivity. The shifts are means along axis 3, for a field or a strain along it, and linearity is tested only there. Coordinations are Hoppe's effective ones.", "known_errors": ["Mean errors of r²SCAN+rVV10 against measurements at room temperature, with marks that were set beforehand: monoclinic and polar fluorites' static permittivity, 17% on 4 values (mark 25%); bulk yttria-stabilised zirconia's static permittivity, 21% on 4 values (mark 20%) and 44% on 1 change with doping, which misses; doped tetragonal and cubic films' static permittivity, 41% on 6 values (mark 25%), which misses; yttria-stabilised zirconia's optical permittivity, 9% on 1 value (mark 10%).", "For HfO2 and its alloys alone, the sizes were off by these amounts: static permittivity −31 to +145% (8 values).", "For ZrO2 and its alloys alone, the sizes were off by these amounts: static permittivity −11 to +27% (6 values); optical permittivity +9% (1 value).", "Laboratories differ by up to about half on these permittivities. Stiffnesses, piezoelectric constants, strained films and uncompensated vacancies weren't checked against measurements.", "Against denser k-meshes, in one or two doped cells, the semilocal permittivities, stiffnesses and e33 moved by 0.2% at most, and the shears' e by under 2%, but the one k-point splits tetragonal HfO2's two equal principal values by up to 6%.", "In 16 polar cells VASP, along our DFT code's patterns of shifts, differed on average by 2.9% in the ions' part of ε33, 3.7% in e33 and 0.6% in C33.", "In 3 doped hafnias, the standard deviation between two or three quasi-random arrangements was 0 to 2% in the monoclinic phase's mean static permittivity, 1 to 5% in the polar one's, 18 to 39% in the tetragonal one's and 7 to 43% in e33.", "In 5 doped zirconias, the standard deviation between two or three quasi-random arrangements was 0 to 1% in the monoclinic phase's mean static permittivity, 1 to 10% in the polar one's, 2 to 7% in the tetragonal one's and 3 to 32% in e33."], "phases": {"polar orthorhombic (Pca2₁)": {"mean_static_permittivity": {"r²SCAN+rVV10": 24.3, "r²SCAN": 25.1, "PBEsol": 25.6, "LDA": 24.1, "HSE06": 24.2}, "static_permittivity_11_22_33": {"r²SCAN+rVV10": [20.8, 25.4, 26.6], "r²SCAN": [21.4, 26.4, 27.4], "PBEsol": [22.0, 27.3, 27.4], "LDA": [20.7, 25.5, 25.9], "HSE06": [20.6, 25.4, 26.5]}, "mean_optical_permittivity": {"r²SCAN+rVV10": 4.92, "r²SCAN": 4.89, "PBEsol": 5.35, "LDA": 5.35, "HSE06": 4.56}, "e33_C_per_m2": {"r²SCAN+rVV10": -1.58, "r²SCAN": -1.38, "PBEsol": -1.45, "LDA": -1.67, "HSE06": -1.29}, "e31_C_per_m2": {"r²SCAN+rVV10": -1.39, "r²SCAN": -1.63, "PBEsol": -1.27, "LDA": -0.92, "HSE06": -1.69}, "e32_C_per_m2": {"r²SCAN+rVV10": -1.76, "r²SCAN": -1.73, "PBEsol": -1.64, "LDA": -1.61, "HSE06": -1.63}, "e15_C_per_m2": {"r²SCAN+rVV10": -0.2, "r²SCAN": -0.25, "PBEsol": -0.19, "LDA": -0.11, "HSE06": -0.28}, "e24_C_per_m2": {"r²SCAN+rVV10": 0.66, "r²SCAN": 0.66, "PBEsol": 0.71, "LDA": 0.73, "HSE06": 0.58}, "d33_pm_per_V": {"r²SCAN+rVV10": -2.8, "r²SCAN": -1.9, "PBEsol": -2.6, "LDA": -3.6, "HSE06": -1.6}, "d31_pm_per_V": {"r²SCAN+rVV10": -1.7, "r²SCAN": -3.0, "PBEsol": -1.5, "LDA": 0.1, "HSE06": -3.6}, "d32_pm_per_V": {"r²SCAN+rVV10": -3.2, "r²SCAN": -2.9, "PBEsol": -3.1, "LDA": -3.1, "HSE06": -2.5}, "d15_pm_per_V": {"r²SCAN+rVV10": -2.5, "r²SCAN": -3.5, "PBEsol": -2.6, "LDA": -1.3, "HSE06": -3.8}, "d24_pm_per_V": {"r²SCAN+rVV10": 7.9, "r²SCAN": 8.0, "PBEsol": 9.1, "LDA": 8.8, "HSE06": 6.8}, "d33f_pm_per_V": {"r²SCAN+rVV10": -4.38, "r²SCAN": -3.77, "PBEsol": -4.11, "LDA": -4.61, "HSE06": -3.39}, "C11_C22_C33_GPa": {"r²SCAN+rVV10": [363, 372, 366], "r²SCAN": [342, 372, 370], "PBEsol": [351, 361, 356], "LDA": [385, 379, 367], "HSE06": [337, 386, 384]}, "C23_C13_C12_GPa": {"r²SCAN+rVV10": [122, 112, 145], "r²SCAN": [123, 105, 135], "PBEsol": [122, 113, 143], "LDA": [130, 130, 162], "HSE06": [126, 102, 132]}, "C44_C55_C66_GPa": {"r²SCAN+rVV10": [84, 79, 114], "r²SCAN": [82, 74, 109], "PBEsol": [78, 74, 108], "LDA": [83, 82, 117], "HSE06": [85, 72, 109]}, "Hill_bulk_and_shear_moduli_GPa": {"r²SCAN+rVV10": [206, 102], "r²SCAN": [201, 99], "PBEsol": [203, 96], "LDA": [219, 102], "HSE06": [202, 100]}, "gap_eV": {"r²SCAN+rVV10": 3.78, "r²SCAN": 3.85, "PBEsol": 3.38, "LDA": 3.35, "HSE06": 4.95}, "lattice_constants_A": {"r²SCAN+rVV10": [5.279, 5.069, 5.105], "r²SCAN": [5.294, 5.081, 5.12], "PBEsol": [5.266, 5.061, 5.095], "LDA": [5.221, 5.025, 5.054], "HSE06": [5.281, 5.071, 5.11]}, "what_explains_them_in_r²SCAN+rVV10": {"volume_per_cation_site_A3": 34.15, "density_g_per_cm3": 7.097, "by_element": {"Gd": {"coordination": 6.4, "bond_A": 2.296, "bader_charge_e": 2.2, "mean_born_charge_e": 4.04, "shift_against_O_pm_per_MV_per_cm": 1.16, "shift_against_O_pm_per_percent_of_strain": -2.04}, "Zr": {"coordination": 6.7, "bond_A": 2.145, "bader_charge_e": 2.69, "mean_born_charge_e": 5.33, "shift_against_O_pm_per_MV_per_cm": 0.91, "shift_against_O_pm_per_percent_of_strain": -1.11}, "Hf": {"coordination": 6.6, "bond_A": 2.126, "bader_charge_e": 2.72, "mean_born_charge_e": 5.22, "shift_against_O_pm_per_MV_per_cm": 0.9, "shift_against_O_pm_per_percent_of_strain": -1.17}, "O": {"coordination": 3.4, "bond_A": 2.145, "bader_charge_e": -1.35, "mean_born_charge_e": -2.65}}, "largest_shear_stress_that_the_held_shape_leaves_GPa": 0.5, "anions'_mean_polar_shift_A": 0.274, "vacancies'_and_guest_anions'_sites": [{"what": "anion vacancy", "bonded_sites": ["Gd", "Hf", "Zr"], "nearest_dopant_A": 2.0}], "effective_polar_frequency_per_cm": 299, "ions'_part_of_the_permittivity_33": {"linear": 21.7, "between fields of ±1 MV/cm": 21.7}, "with_the_ions_clamped": {"e33_C_per_m2": 0.6, "C33_GPa": 419}, "ions'_part_of_e33_C_per_m2": {"linear": -2.18, "between strains of ±0.5%": -2.18}}}, "tetragonal (P4₂/nmc)": {"mean_static_permittivity": {"r²SCAN+rVV10": 41.2, "r²SCAN": 42.6, "PBEsol": 44.1, "LDA": 41.0, "HSE06": 39.3}, "static_permittivity's_principal_values": {"r²SCAN+rVV10": [21.4, 46.8, 55.5], "r²SCAN": [21.1, 48.0, 58.6], "PBEsol": [23.2, 49.1, 60.0], "LDA": [26.0, 45.7, 51.2], "HSE06": [21.4, 45.0, 51.6]}, "mean_optical_permittivity": {"r²SCAN+rVV10": 4.96, "r²SCAN": 4.93, "PBEsol": 5.42, "LDA": 5.44, "HSE06": 4.6}, "Hill_bulk_and_shear_moduli_GPa": {"r²SCAN+rVV10": [177, 62]}, "gap_eV": {"r²SCAN+rVV10": 4.53, "r²SCAN": 4.56, "PBEsol": 3.98, "LDA": 3.99, "HSE06": 5.74}, "lattice_constants_A": {"r²SCAN+rVV10": [5.183, 5.1, 5.108], "r²SCAN": [5.209, 5.115, 5.12], "PBEsol": [5.163, 5.089, 5.098], "LDA": [5.092, 5.046, 5.062], "HSE06": [5.19, 5.104, 5.107]}, "share_of_Hf_and_Zr_with_eight_bonds_of_those_that_vacancies_allow": {"r²SCAN+rVV10": 0.91, "r²SCAN": 0.88, "PBEsol": 0.91, "LDA": 0.99, "HSE06": 0.84}, "what_explains_them_in_r²SCAN+rVV10": {"volume_per_cation_site_A3": 33.75, "density_g_per_cm3": 7.18, "by_element": {"Gd": {"coordination": 7.8, "bond_A": 2.351, "bader_charge_e": 2.22, "mean_born_charge_e": 4.05, "shift_against_O_pm_per_MV_per_cm": 1.22}, "Zr": {"coordination": 6.7, "bond_A": 2.155, "bader_charge_e": 2.69, "mean_born_charge_e": 5.4, "shift_against_O_pm_per_MV_per_cm": 1.83}, "Hf": {"coordination": 6.5, "bond_A": 2.131, "bader_charge_e": 2.73, "mean_born_charge_e": 5.27, "shift_against_O_pm_per_MV_per_cm": 1.73}, "O": {"coordination": 3.4, "bond_A": 2.159, "bader_charge_e": -1.36, "mean_born_charge_e": -2.69}}, "largest_shear_stress_that_the_held_shape_leaves_GPa": 1.2, "anions'_mean_tetragonal_shift_along_a_b_c_A": [0.23, 0.01, 0.07], "vacancies'_and_guest_anions'_sites": [{"what": "anion vacancy", "bonded_sites": ["Hf", "Zr", "Zr", "Zr"], "nearest_dopant_A": 4.3}], "effective_polar_frequency_per_cm": 220, "ions'_part_of_the_permittivity_33": {"linear": 43.4, "between fields of ±1 MV/cm": 43.9}}}, "monoclinic (P2₁/c)": {"mean_static_permittivity": {"r²SCAN+rVV10": 18.9, "r²SCAN": 19.3, "PBEsol": 19.8, "LDA": 18.7, "HSE06": 18.6}, "static_permittivity's_principal_values": {"r²SCAN+rVV10": [15.9, 19.5, 21.2], "r²SCAN": [16.4, 19.9, 21.6], "PBEsol": [16.7, 20.4, 22.2], "LDA": [15.7, 19.2, 21.0], "HSE06": [16.1, 19.1, 20.7]}, "mean_optical_permittivity": {"r²SCAN+rVV10": 4.73, "r²SCAN": 4.7, "PBEsol": 5.13, "LDA": 5.13, "HSE06": 4.39}, "Hill_bulk_and_shear_moduli_GPa": {"r²SCAN+rVV10": [186, 88]}, "gap_eV": {"r²SCAN+rVV10": 4.14, "r²SCAN": 4.18, "PBEsol": 3.67, "LDA": 3.64, "HSE06": 5.33}, "lattice_constants_A": {"r²SCAN+rVV10": [5.325, 5.165, 5.223], "r²SCAN": [5.353, 5.184, 5.224], "PBEsol": [5.321, 5.161, 5.211], "LDA": [5.269, 5.118, 5.178], "HSE06": [5.345, 5.182, 5.205]}, "what_explains_them_in_r²SCAN+rVV10": {"angles_deg": [90.0, 90.0, 99.1], "volume_per_cation_site_A3": 35.46, "density_g_per_cm3": 6.835, "by_element": {"Gd": {"coordination": 6.8, "bond_A": 2.296, "bader_charge_e": 2.2, "mean_born_charge_e": 3.97, "shift_against_O_pm_per_MV_per_cm": 0.54}, "Zr": {"coordination": 6.6, "bond_A": 2.138, "bader_charge_e": 2.68, "mean_born_charge_e": 5.26, "shift_against_O_pm_per_MV_per_cm": 0.57}, "Hf": {"coordination": 6.6, "bond_A": 2.125, "bader_charge_e": 2.72, "mean_born_charge_e": 5.13, "shift_against_O_pm_per_MV_per_cm": 0.53}, "O": {"coordination": 3.4, "bond_A": 2.142, "bader_charge_e": -1.35, "mean_born_charge_e": -2.62}}, "largest_shear_stress_that_the_held_shape_leaves_GPa": 0.5, "vacancies'_and_guest_anions'_sites": [{"what": "anion vacancy", "bonded_sites": ["Hf", "Zr", "Zr"], "nearest_dopant_A": 3.6}], "effective_polar_frequency_per_cm": 343, "ions'_part_of_the_permittivity_33": {"linear": 14.8, "between fields of ±1 MV/cm": 14.8}}}}, "changes": {"from": "Hf0.25Zr0.75O2, stress-free", "the polar phase's mean static permittivity": {"r²SCAN+rVV10": 0.4, "r²SCAN": 0.4, "PBEsol": 0.3, "LDA": 0.5, "HSE06": 0.5, "methods_agree_on_the_sign": "yes"}, "the polar phase's e33, in C/m²": {"r²SCAN+rVV10": 0.01, "r²SCAN": 0.05, "PBEsol": 0.05, "LDA": 0.02, "HSE06": 0.09, "methods_agree_on_the_sign": "too close to tell"}, "the polar phase's d33 with its plane clamped, in pm/V": {"r²SCAN+rVV10": -0.23, "r²SCAN": -0.08, "PBEsol": -0.06, "LDA": -0.16, "HSE06": 0.04, "methods_agree_on_the_sign": "too close to tell"}, "the tetragonal phase's mean static permittivity": {"r²SCAN+rVV10": -12.3, "r²SCAN": -22.6, "PBEsol": -12.5, "LDA": -1.8, "HSE06": -17.6, "methods_agree_on_the_sign": "yes"}, "the monoclinic phase's mean static permittivity": {"r²SCAN+rVV10": -0.2, "r²SCAN": -0.2, "PBEsol": -0.2, "LDA": -0.3, "HSE06": -0.1, "methods_agree_on_the_sign": "too close to tell"}}, "r²SCAN+rVV10_structure_of_the_polar_phase": {"cell_A": [[10.558, 0.0, 0.0], [0.0, 10.137, 0.0], [0.0, 0.0, 10.209]], "fractional_positions": {"Gd": "0.9891 0.9951 0.9974; 0.7616 0.4916 0.7441", "Zr": "0.9852 0.9910 0.5010; 0.0180 0.7551 0.7488; 0.9857 0.4908 0.9999; 0.9853 0.4905 0.4966; 0.0142 0.2588 0.7498; 0.0169 0.2604 0.2508; 0.7647 0.9874 0.7456; 0.7673 0.9947 0.2549; 0.7398 0.7673 0.0180; 0.7363 0.7599 0.4969; 0.7657 0.4913 0.2499; 0.7342 0.2582 0.0018; 0.4841 0.9911 0.9984; 0.4836 0.9937 0.4970; 0.4876 0.4883 0.5043; 0.5148 0.2546 0.7515; 0.5150 0.2585 0.2502; 0.2602 0.9921 0.7506; 0.2336 0.7579 0.4975; 0.2673 0.4883 0.7509; 0.2682 0.4923 0.2522; 0.2337 0.2614 0.0044; 0.2344 0.2568 0.4994", "Hf": "0.0192 0.7582 0.2489; 0.7341 0.2556 0.4975; 0.4982 0.7635 0.7418; 0.5145 0.7584 0.2482; 0.4856 0.4904 0.0037; 0.2664 0.9908 0.2485; 0.2356 0.7561 0.9997", "O": "0.8559 0.8454 0.8708; 0.8840 0.8517 0.6238; 0.8690 0.8554 0.3762; 0.8788 0.8497 0.1334; 0.9373 0.5927 0.8218; 0.8242 0.5932 0.5524; 0.9362 0.5882 0.3101; 0.8111 0.5869 0.0571; 0.8717 0.3444 0.8779; 0.8839 0.3522 0.6202; 0.8646 0.3556 0.3744; 0.8840 0.3602 0.1269; 0.9298 0.0857 0.7976; 0.8117 0.0837 0.5612; 0.9347 0.0910 0.3203; 0.8092 0.0947 0.0796; 0.6136 0.8588 0.8741; 0.6282 0.8890 0.6247; 0.6139 0.8908 0.3750; 0.6316 0.8994 0.1277; 0.5860 0.6436 0.6006; 0.6831 0.6618 0.3183; 0.5713 0.6570 0.0734; 0.6113 0.3879 0.8785; 0.6284 0.3790 0.6190; 0.6177 0.3950 0.3740; 0.6331 0.3933 0.1259; 0.6780 0.1472 0.8274; 0.5677 0.1529 0.5724; 0.6801 0.1594 0.3232; 0.5612 0.1599 0.0709; 0.3621 0.8554 0.8721; 0.3801 0.8577 0.6197; 0.3648 0.8556 0.3703; 0.3873 0.8550 0.1214; 0.4499 0.5921 0.8275; 0.3280 0.5970 0.5784; 0.4354 0.5946 0.3283; 0.3216 0.5923 0.0736; 0.3664 0.3573 0.8758; 0.3844 0.3550 0.6256; 0.3685 0.3575 0.3769; 0.3838 0.3568 0.1266; 0.4324 0.0848 0.8185; 0.3162 0.0912 0.5715; 0.4325 0.0904 0.3197; 0.3162 0.0875 0.0693; 0.1215 0.8828 0.8680; 0.1340 0.8934 0.6209; 0.1162 0.8940 0.3734; 0.1424 0.8859 0.1287; 0.1900 0.6535 0.8226; 0.0726 0.6557 0.5707; 0.1827 0.6577 0.3221; 0.0662 0.6619 0.0683; 0.1181 0.3931 0.8757; 0.1361 0.3936 0.6259; 0.1184 0.3933 0.3751; 0.1363 0.4031 0.1267; 0.1784 0.1549 0.8273; 0.0672 0.1603 0.5677; 0.1855 0.1582 0.3202; 0.0710 0.1748 0.0770"}}, "run_times": ["one phase's search with PET-MAD, and its r²SCAN+rVV10 relaxations in our DFT code, 6 runs (95 atoms): 631 to 2,852 s each on 8 vCPUs (AMD EPYC, Intel Xeon).", "r²SCAN+rVV10 relaxations and responses to fields and strains, for 3 phases, in our DFT code (95 atoms): 9,993 s on 16 vCPUs (Intel Xeon).", "the phases relaxed again in r²SCAN, in our DFT code, with steps from PET-MAD (95 atoms): 181 s on 8 vCPUs (AMD EPYC).", "r²SCAN relaxations and responses to fields and strains, for 3 phases, in our DFT code (95 atoms): 1,897 s on 16 vCPUs (AMD EPYC).", "the phases relaxed again in PBEsol, in our DFT code, with steps from PET-MAD (95 atoms): 203 s on 8 vCPUs (AMD EPYC).", "PBEsol relaxations and responses to fields and strains, for 3 phases, in our DFT code (95 atoms): 1,550 s on 16 vCPUs (AMD EPYC).", "the phases relaxed again in LDA, in our DFT code, with steps from PET-MAD (95 atoms): 399 s on 8 vCPUs (Intel Xeon).", "LDA relaxations and responses to fields and strains, for 3 phases, in our DFT code (95 atoms): 1,800 s on 16 vCPUs (Intel Xeon).", "HSE06 relaxations and responses to fields and strains, for 3 phases, in our DFT code (95 atoms): 453 s on one H100."]}